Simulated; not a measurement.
{"conductor": "NiAl (CsCl type)", "space_group": "Pm-3m (221)", "shape": "a free-standing (111) film with both faces ending in Al", "atoms_in_the_bare_cut's_repeat": "Al7Ni6", "cover_on_the_upper_face": "O", "nominal_thickness_nm_at_r²SCAN's_lattice": 1.07, "series": ["The (111) films of NiAl (CsCl type) with both faces ending in Al, with O on the upper face", "Covers on the 1.07 nm (111) film of NiAl (CsCl type) with both faces ending in Al"], "about": "The ballistic conductance counts the channels that are open along the current, with the atoms at rest. It's the most that this perfect periodic structure could pass, with ideal contacts, and isn't a resistivity: a real line conducts far less once it's longer than a mean free path, and roughness can scatter its surface's states most.", "method": "Plane-wave PAW DFT in VASP, in r²SCAN, PBEsol and RPBE, at 450 eV, with the datasets O, Al and Ni, about 13 Å of vacuum and no dipole correction. The structure is r²SCAN's, and in PBEsol and RPBE it's scaled evenly to that method's own bulk volume, without being relaxed again. The self-consistent run, which gives the work function, has a Gaussian smearing of 0.06 eV, and k-points that span 60 Å or more. In its fixed potential we took the bands and their slopes at 1513 k-points in r²SCAN, on a mesh that is 3 times as fine near the Fermi level. Our own script then continued each level linearly across its cell of that mesh, found the chemical potential at 300 K, and averaged the number of open channels over the electrons' energies. The bulk's values are calculated likewise, along the same direction. The nominal thickness is that of a layer that holds the conductor's atoms at the bulk's mean volume for an atom. The adsorption energy is over the bare film and half of a molecule of O2, at 0 K and with no zero-point energy, so a negative one binds. 1 fΩ m² is 10⁻¹⁵ Ω m², and one quantum is 77.5 µS.", "structure_found_by": "It's a flat cut through the crystal. It keeps r²SCAN's bulk lattice along its plane, in the shortest repeat. PBEsol relaxed all its atoms, both as cut and from a shaken start with no symmetry. The shaken one ended no lower, to within 6 meV, so r²SCAN then relaxed the other. Longer repeats and other packings weren't searched, so it needn't be the lowest form, and a real film might reconstruct or break up. One O atom in each repeat was then set on the upper face at 6 places in turn, and the whole film was shaken and relaxed in PBEsol. Those ended up to 0.00 eV apart, and r²SCAN relaxed the lowest, in any symmetry that it nearly had and that cost it no energy. Other coverages, other orders and starts beneath the face weren't tried. The cover has one atom in each repeat of the bare film, or 7.1 per nm². It's perfectly ordered, so it changes the bands but scatters nothing. Its atoms lie 4.0 Å apart, in rows that are 3.5 Å apart and run at 0° to [10-1] and 90° to [1-21]. r²SCAN's relaxation has 0.1 eV of smearing, and k-points that span 40 Å or more. With those it also tried a start with parallel moments and one with mixed signs. No moment of 0.1 μB stayed that lowers the cell by 3 meV, so the final runs start with no spin.", "tests": "Our sums gave free electrons' exact conductance within 1% in one, two and three dimensions, but they can miscount at a node or a small gap, usually upwards, unless the mesh there is very fine. Several metals' bulk conductances are within about 1% of those that a second code, our DFT code, gave by another method, and CoSi's and CuAl2's within 3%. A finer mesh moved most tested bulks' by at most about 1%. In seven films, of Cu, Ru, Mo, NiAl, MoP, CoSi and NbAs, a cutoff of 600 eV, 5 Å more vacuum, denser k-points or a finer mesh for the bands moved r²SCAN's conductance by at most 1.1%, its excess energy by 0.4% and its work function by 0.03 eV (0.7%). ", "lab_check": "The conductance hasn't been checked against measurements. The work functions missed our check, on 24 clean faces of ten elements, in films of 1.5 nm or more, against Derry, Kern and Worth's recommended values (as arXiv:1902.07811 quotes them). On average r²SCAN's were 0.28 eV (5.9%) off, PBEsol's 0.20 eV (4.2%) and RPBE's 0.41 eV (8.7%), mostly too low, where our mark was 5%. Their changes between faces were 38 to 43% off, against a mark of 35%, though about 89% had the right sign.", "results": {"r²SCAN": {"ballistic_conductance_along": {"[10-1]": {"in_quanta_of_2e2_over_h_per_nm_of_width": 7.64, "per_area_of_the_cross_section_per_fOhm_m2": 0.551, "the_bulk's_per_fOhm_m2": 1.03, "over_the_bulk's": 0.536, "over_the_bare_film's": 0.777, "quanta_with_the_chemical_potential_shifted_by_eV": {"-0.2": 7.66, "-0.1": 8.15, "+0.1": 7.32, "+0.2": 7.47}, "conductivity_over_the_bulk's_if_all_states_had_one_lifetime": 0.495}, "[1-21]": {"in_quanta_of_2e2_over_h_per_nm_of_width": 6.98, "per_area_of_the_cross_section_per_fOhm_m2": 0.504, "the_bulk's_per_fOhm_m2": 1.05, "over_the_bulk's": 0.481, "over_the_bare_film's": 0.704, "quanta_with_the_chemical_potential_shifted_by_eV": {"-0.2": 6.54, "-0.1": 7.41, "+0.1": 6.71, "+0.2": 6.88}, "conductivity_over_the_bulk's_if_all_states_had_one_lifetime": 0.393}}, "density_of_states_at_the_chemical_potential_per_eV_and_atom_of_the_conductor": 0.252, "the_bulk's_density_of_states": 0.391, "mean_of_the_two_faces'_work_functions_eV": 4.04, "adsorption_energy_eV_per_atom": -2.97}, "PBEsol": {"lengths_scaled_by": 1.0003, "ballistic_conductance_along": {"[10-1]": {"in_quanta_of_2e2_over_h_per_nm_of_width": 7.75, "per_area_of_the_cross_section_per_fOhm_m2": 0.559, "the_bulk's_per_fOhm_m2": 1.03, "over_the_bulk's": 0.542, "over_the_bare_film's": 0.785, "quanta_with_the_chemical_potential_shifted_by_eV": {"-0.2": 7.99, "-0.1": 8.49, "+0.1": 7.45, "+0.2": 7.78}, "conductivity_over_the_bulk's_if_all_states_had_one_lifetime": 0.506}, "[1-21]": {"in_quanta_of_2e2_over_h_per_nm_of_width": 7.03, "per_area_of_the_cross_section_per_fOhm_m2": 0.507, "the_bulk's_per_fOhm_m2": 1.05, "over_the_bulk's": 0.483, "over_the_bare_film's": 0.709, "quanta_with_the_chemical_potential_shifted_by_eV": {"-0.2": 6.55, "-0.1": 7.55, "+0.1": 6.77, "+0.2": 6.98}, "conductivity_over_the_bulk's_if_all_states_had_one_lifetime": 0.395}}, "density_of_states_at_the_chemical_potential_per_eV_and_atom_of_the_conductor": 0.261, "the_bulk's_density_of_states": 0.401, "mean_of_the_two_faces'_work_functions_eV": 4.09, "adsorption_energy_eV_per_atom": -3.01}, "RPBE": {"lengths_scaled_by": 1.0186, "ballistic_conductance_along": {"[10-1]": {"in_quanta_of_2e2_over_h_per_nm_of_width": 7.65, "per_area_of_the_cross_section_per_fOhm_m2": 0.542, "the_bulk's_per_fOhm_m2": 0.997, "over_the_bulk's": 0.544, "over_the_bare_film's": 0.787, "quanta_with_the_chemical_potential_shifted_by_eV": {"-0.2": 7.81, "-0.1": 8.34, "+0.1": 7.33, "+0.2": 7.68}, "conductivity_over_the_bulk's_if_all_states_had_one_lifetime": 0.512}, "[1-21]": {"in_quanta_of_2e2_over_h_per_nm_of_width": 6.95, "per_area_of_the_cross_section_per_fOhm_m2": 0.492, "the_bulk's_per_fOhm_m2": 1.01, "over_the_bulk's": 0.485, "over_the_bare_film's": 0.707, "quanta_with_the_chemical_potential_shifted_by_eV": {"-0.2": 6.46, "-0.1": 7.4, "+0.1": 6.7, "+0.2": 6.96}, "conductivity_over_the_bulk's_if_all_states_had_one_lifetime": 0.398}}, "density_of_states_at_the_chemical_potential_per_eV_and_atom_of_the_conductor": 0.278, "the_bulk's_density_of_states": 0.425, "mean_of_the_two_faces'_work_functions_eV": 4.02, "adsorption_energy_eV_per_atom": -2.53}}, "agreement_on_the_conductance_per_area": {"[10-1]": {"range_across_methods_as_percent_of_their_mean": 3, "it_is": "below the bulk's in every method"}, "[1-21]": {"range_across_methods_as_percent_of_their_mean": 3, "it_is": "below the bulk's in every method"}}, "inside_the_film": {"about": "In r²SCAN. The shares of the conductance along [10-1] weigh each state by its projections on the atoms' spheres, which favour d orbitals.", "layers": 13, "spacings_of_the_top_layers_in_the_bulk_and_here_A": [[0.826, 1.025], [0.826, 0.475], [0.826, 0.934]], "the_cover": {"atoms_per_nm2": 7.1, "height_over_the_conductor's_highest_atom_A": 0.32, "bonds_within_1.25_times_its_shortest_A": {"Ni": [1.99], "Al": [2.05, 2.05, 2.05]}, "percent_of_the_conductance": 1.4}, "percent_of_the_conductance_by_layer_from_the_top": [["Al", 1.3], ["Ni", 10.3], ["Al", 1.4], ["Ni", 14.2], ["Al", 1.3], ["Ni", 17.0], ["Al", 1.4], ["Ni", 17.6], ["Al", 1.3], ["Ni", 16.6], ["Al", 1.8], ["Ni", 12.7], ["Al", 1.7]]}, "structure_in_r²SCAN": {"repeat_A": [[4.0469, 0.0, 0.0], [2.0234, 3.5047, 0.0]], "currents'_directions": {"[10-1]": [1.0, 0.0, 0.0], "[1-21]": [0.0, -1.0, 0.0]}, "atoms_A": [["Al", -0.033, 0.046, 7.554], ["Ni", 1.991, 1.217, 8.393], ["Al", 4.014, 2.382, 9.066], ["Ni", -0.033, 0.045, 9.986], ["Al", 1.991, 1.207, 10.829], ["Ni", 4.014, 2.366, 11.583], ["Al", -0.033, 0.045, 12.452], ["Ni", 1.991, 1.222, 13.356], ["Al", 4.014, 2.397, 14.039], ["Ni", -0.033, 0.081, 14.965], ["Al", 1.991, 1.203, 15.899], ["Ni", 4.014, 2.284, 16.374], ["Al", -0.033, 0.151, 17.399], ["O", 1.991, 0.245, 17.714]]}, "run_times": ["r²SCAN relaxation of a bulk crystal, in VASP, 4 runs (1 to 2 atoms): 11 to 28 s each on 16 vCPUs (AMD EPYC).", "r²SCAN bands of a bulk crystal, in VASP (2 atoms): 209 s on 16 vCPUs (AMD EPYC).", "PBEsol relaxation of a bulk crystal, in VASP, 4 runs (1 to 2 atoms): 6 to 8 s each on 16 vCPUs (AMD EPYC).", "PBEsol bands of a bulk crystal, in VASP (2 atoms): 84 s on 16 vCPUs (AMD EPYC).", "RPBE relaxation of a bulk crystal, in VASP, 4 runs (1 to 2 atoms): 6 to 10 s each on 16 vCPUs (AMD EPYC).", "RPBE bands of a bulk crystal, in VASP (2 atoms): 85 s on 16 vCPUs (AMD EPYC).", "PBEsol relaxation of a film, in VASP, 9 runs (13 to 14 atoms): 90 to 1,658 s each on 16 vCPUs (AMD EPYC, Intel Xeon).", "r²SCAN relaxation of a film, in VASP, 2 runs (13 to 14 atoms): 159 to 432 s each on 16 vCPUs (AMD EPYC, Intel Xeon).", "r²SCAN single point of a film, in VASP, 5 runs (13 to 14 atoms): 225 to 1,147 s each on 16 vCPUs (AMD EPYC, Intel Xeon).", "r²SCAN bands of a film, in VASP, 2 runs (13 to 14 atoms): 4,679 to 7,720 s each on 16 vCPUs (AMD EPYC, Intel Xeon).", "r²SCAN single point of a bulk crystal, in VASP, 2 runs (1 to 2 atoms): 20 to 50 s each on 16 vCPUs (AMD EPYC, Intel Xeon).", "PBEsol bands of a film, in VASP, 2 runs (13 to 14 atoms): 803 to 6,271 s each on 16 vCPUs (AMD EPYC, Intel Xeon).", "PBEsol single point of a bulk crystal, in VASP, 2 runs (1 to 2 atoms): 5 to 26 s each on 16 vCPUs (AMD EPYC, Intel Xeon).", "RPBE bands of a film, in VASP, 2 runs (13 to 14 atoms): 1,400 to 3,717 s each on 16 vCPUs (AMD EPYC, Intel Xeon).", "RPBE single point of a bulk crystal, in VASP, 2 runs (1 to 2 atoms): 25 to 37 s each on 16 vCPUs (AMD EPYC, Intel Xeon).", "PBEsol relaxation of a film, in VASP, which ended unfinished (14 atoms): 1,522 s on 16 vCPUs (Intel Xeon).", "r²SCAN relaxation of a molecule, in VASP, 2 runs (2 atoms): 24 to 63 s each on 16 vCPUs (AMD EPYC).", "r²SCAN single point of a molecule, in VASP (2 atoms): 34 s on 16 vCPUs (AMD EPYC).", "PBEsol single point of a film, in VASP (13 atoms): 79 s on 16 vCPUs (AMD EPYC).", "PBEsol relaxation of a molecule, in VASP, 2 runs (2 atoms): 14 to 30 s each on 16 vCPUs (AMD EPYC).", "PBEsol single point of a molecule, in VASP (2 atoms): 14 s on 16 vCPUs (AMD EPYC).", "RPBE single point of a film, in VASP (13 atoms): 101 s on 16 vCPUs (AMD EPYC).", "RPBE relaxation of a molecule, in VASP, 2 runs (2 atoms): 17 to 28 s each on 16 vCPUs (AMD EPYC).", "RPBE single point of a molecule, in VASP (2 atoms): 13 s on 16 vCPUs (AMD EPYC)."]}